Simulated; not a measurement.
{"formula": "NaHg5", "space_group": "Cmmm", "property": "Bader charges", "method": {"name": "r²SCAN, with Bader's analysis of the density", "program": "our DFT code", "known_error": "In our tests on over 100 crystals, our DFT code's and VASP's mean charges of an element differed by 0.01 e in the median, and by about 0.3 e at most, in perchlorates, where our DFT code's match a calculation with all the electrons."}, "notes": ["A Bader charge is not an oxidation state: in a salt it's usually smaller, and in an alloy it also counts how the atoms share the space.", "Our own script averages the atoms' charges, and gives any maximum of the density on a bond between two like atoms of a non-metal or metalloid to those atoms.", "Electrons between the atoms, as in an electride, count as an atom's unless the density has a maximum there.", "The values leave out spin–orbit coupling."], "values": {"mean_charges_e": {"Na": 0.84, "Hg": -0.17}, "mean_basin_volumes_Å3": {"Na": 9.9, "Hg": 28.1}}, "structure": {"cell": {"a": 5.313, "b": 8.918, "c": 6.347}, "sites": [["Na", "2a", 0, 0, 0], ["Hg", "2d", 0, 0, 0.5], ["Hg", "8n", 0, 0.3314, 0.2483]], "relaxed_in": "r²SCAN", "starting_structure": "a calculated one from the Alexandria database"}, "ground_state": {"method": "r²SCAN", "program": "our DFT code", "energy_above_hull_meV_per_atom": 0, "magnetic_order": "none"}, "notes_on_the_results": {"notes": ["The remaining notes are on the crystal's structure and ground state.", "The crystal's relaxation began in space group C2/m with 6 atoms in the primitive cell, and ended within 0.03 Å of the higher symmetry of space group Cmmm."]}, "run_times": {"this_property": ["Our DFT code, r²SCAN single point with Bader charges (6 atoms, 600 k-points): 47 s on 4 vCPUs (Intel Xeon)."]}}